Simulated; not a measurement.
{"formula": "Cu2ZnSnSeS3", "space_group": "P1", "property": "surface energy and band edges", "of": {"face": "(1 0 -1)", "terminations": ["Cu, with Se at 0.57 Å beneath it as cut", "S, with Zn at 0.74 Å beneath it as cut"]}, "method": {"name": "r²SCAN on a slab", "program": "dft"}, "notes": ["The cut breaks 8.9 Cu–S (2.29 to 2.30 Å) and 3.0 Zn–Se (2.45 Å) bonds per nm², for the two new faces together.", "The slab's two sides differ, so its energy and stress are their means, and any pair of numbers is in the order of the terminations.", "The slab is bare and stoichiometric. A learned potential (PET-OMat) chose its cut.", "The values leave out spin–orbit coupling.", "The remaining notes are on the crystal's structure and ground state.", "r²SCAN puts Cu's and Ag's filled d levels too high, so such a compound's gap is typically 0.6 to 1.1 eV too narrow, and can close."], "caution": "Some of these results are doubtful; see the notes after them.", "values": {"mean_surface_energy_J_per_m2": null, "ionisation_energy_eV": null, "electron_affinity_eV": null}, "structure": {"cell": {"a": 5.484, "b": 5.479, "c": 6.722, "alpha": 114.16, "beta": 114.22, "gamma": 89.84}, "sites": [["Cu", "1a", 0, 0, 0], ["Cu", "1a", 0.2061, 0.736, 0.4715], ["Zn", "1a", 0.4732, 0.5179, 0.9916], ["Sn", "1a", 0.7311, 0.2601, 0.4845], ["Se", "1a", 0.5979, 0.1151, 0.7468], ["S", "1a", 0.1143, 0.6496, 0.7428], ["S", "1a", 0.3364, 0.3847, 0.2277], ["S", "1a", 0.8604, 0.8702, 0.2272]], "relaxed_in": "r²SCAN", "starting_structure": "a calculated one from the Materials Project", "slab": {"atoms": 40, "thickness_A": 24.5, "surface_cell": {"a": 5.48, "b": 6.71, "gamma": 114.1}}}, "ground_state": {"method": "r²SCAN", "program": "dft", "energy_above_hull_meV_per_atom": 13, "magnetic_order": "none"}, "notes_on_the_results": {"notes": ["As cut, the slab seems to have an electric field inside, from a polar cut or from charge that passes between its sides, and it wasn't relaxed. Another termination of this face needn't have one. Such a field tilts a slab's levels, and makes its energy depend on its thickness. So its figures are unreliable, and none is given as a value."], "on_the_method": {"known_error": "None applies, since it gives no value."}}, "run_times": {"this_property": ["The learned potential PET-OMat, first guess at the structure, which DFT may not use (8 atoms): 6 s on 4 vCPUs (AMD EPYC).", "The learned potential PET-OMat, screening and relaxations of candidate slabs, 6 runs (at most 128 atoms): from 36 s (1 face) to 2.7 min (14 faces) on 16 vCPUs, summing to 7.8 min.", "r²SCAN single point, 40 runs: from 20 s (16 atoms, 105 k-points) to 12 min (80 atoms, 54 k-points, cell with vacuum) on 16 vCPUs (AMD EPYC), summing to 98 min.", "r²SCAN single point, 8 runs: from 34 s (8 atoms, 210 k-points) to 42 s (24 atoms, 9 k-points, cell with vacuum) on 4 vCPUs (AMD EPYC), summing to 5.1 min.", "r²SCAN relaxation in a fixed cell, 6 runs (cell with vacuum): from 55 s (24 atoms, 16 k-points, 5 steps) to 2.1 min (40 atoms, 36 k-points, 5 steps) on 16 vCPUs (AMD EPYC), summing to 8.3 min.", "HSE06 single point with band energies (8 atoms, 100 k-points, bands at 2 k-points): 38 s on 16 vCPUs (AMD EPYC).", "r²SCAN single point with band energies, 2 runs (8 atoms, bands at 1 k-point): 22 s (100 k-points) and 32 s (160 k-points) on 4 vCPUs (AMD EPYC).", "HSE06 single point, 2 runs (24 atoms, 9 k-points, cell with vacuum): 9.5 to 9.9 min each on 16 vCPUs (AMD EPYC).", "Together these used 36 vCPU-hours.", "These runs were for 11 cuts of its faces together."]}}